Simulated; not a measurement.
{"formula": "Ti2V3Si4", "space_group": "P2_1/c", "property": "Bader charges", "method": {"name": "r²SCAN, with Bader's analysis of the density", "program": "our DFT code", "known_error": "In our tests on over 100 crystals, our DFT code's and VASP's mean charges of an element differed by 0.01 e in the median, and by about 0.3 e at most, in perchlorates, where our DFT code's match a calculation with all the electrons."}, "notes": ["Sites are numbered by element in the order of the structure's list, and are given only where an element's atoms differ by 0.05 e or more.", "A Bader charge is not an oxidation state: in a salt it's usually smaller, and in an alloy it also counts how the atoms share the space.", "Our own script averages the atoms' charges, and gives any maximum of the density on a bond between two like atoms of a non-metal or metalloid to those atoms.", "Electrons between the atoms, as in an electride, count as an atom's unless the density has a maximum there."], "structure": {"cell": {"a": 6.443, "b": 6.435, "c": 6.318, "beta": 109.73}, "sites": [["Ti", "4e", 0.3122, 0.1699, 0.4418], ["V", "2a", 0, 0, 0], ["V", "4e", 0.2472, 0.6762, 0.2541], ["Si", "4e", 0.0103, 0.1293, 0.6332], ["Si", "4e", 0.4233, 0.5358, 0.6468]], "relaxed_in": "r²SCAN", "starting_structure": "a calculated one from the Alexandria database"}, "values": {"mean_charges_e": {"Ti": 1.32, "V": 0.8, "Si": -1.26}, "charges_of_unlike_sites_e": {"V1": 0.83, "V2": 0.78, "Si1": -1.23, "Si2": -1.29}, "mean_basin_volumes_Å3": {"Ti": 10.4, "V": 10.5, "Si": 17.7}}, "ground_state": {"method": "r²SCAN", "program": "our DFT code", "energy_above_hull_meV_per_atom": 0, "magnetic_order": "none"}, "run_times": {"this_property": ["Our DFT code, r²SCAN single point with Bader charges (18 atoms, 352 k-points): 28 s on 16 vCPUs (AMD EPYC)."]}}